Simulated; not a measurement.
{"formula": "C8H2Ag5N5O9", "space_group": "P-1", "property": "orbital make-up of the electronic states", "method": {"name": "r²SCAN+rVV10, with Löwdin's projections of the states", "program": "our DFT code", "known_error": "In our tests on 61 crystals, our DFT code and VASP agreed within 0.05 eV on a centre and 1 point on a share nine times in ten, but another choice of orbitals often changes a share by 10 to 60% of itself, and typically moves a centre by 0.1 eV, or by 0.3 for an early metal's d and 0.7 for a metal's p."}, "notes": ["Our DFT code projects the states on free atoms' orbitals, made orthogonal by Löwdin's method, and our own script averages over energy, so counts and shares are approximate.", "A shell's centre is the mean energy of the middle 80% of its filled states, over all its element's atoms, and its marks are the means around their 10% and 90% points. Its count includes its share of the bonds, so a formally empty shell has one too.", "What a shell has below the lowest energy that is counted, as in the 2s bands of N, O and F, is left out, so its count can be short.", "Energies are from the valence-band top, and states are counted down to −12 eV. A shell may have gaps between its marks, so its centre is a mean and needn't be a level. Weight in a distant band can pull a mark far out, and the centre too.", "The shares of the highest filled and the lowest empty state are means over any states that are degenerate with them. Those within 0.3 eV can differ, since a flatter band nearby can outweigh that state.", "The rest of the states lies in shells that aren't named, such as most elements' outer s, or in no orbital, as between the atoms. Most metals' empty p shells aren't projected on, so their neighbours' counts and shares take in part of that weight.", "The remaining notes are on the crystal's structure and ground state.", "r²SCAN+rVV10 puts Cu's and Ag's filled d levels too high, so such a compound's gap is typically 0.6 to 1.1 eV too narrow, and can close."], "caution": "The crystal's structure or ground state is in some doubt; see the notes after the results.", "values": {"filled_shells": {"Ag 4d": {"electrons_per_atom": 9.8, "centre_eV": -2.47, "lower_mark_eV": -4.3, "upper_mark_eV": -0.9}, "C 2p": {"electrons_per_atom": 2.6, "centre_eV": -4.8, "lower_mark_eV": -9.2, "upper_mark_eV": -1.1}, "O 2p": {"electrons_per_atom": 4.5, "centre_eV": -3.76, "lower_mark_eV": -8.8, "upper_mark_eV": -0.7}, "N 2p": {"electrons_per_atom": 2.3, "centre_eV": -6.88, "lower_mark_eV": -9.0, "upper_mark_eV": -2.3}, "H 1s": {"electrons_per_atom": 0.6, "centre_eV": -6.41, "lower_mark_eV": -9.4, "upper_mark_eV": -4.2}}, "shares_within_0.3_eV_of_the_valence_band_top_percent": {"Ag 4d": 38, "O 2p": 36, "C 2p": 14, "N 2p": 4, "the rest": 8}, "shares_within_0.3_eV_of_the_conduction_band_bottom_percent": {"C 2p": 70, "N 2p": 16, "Ag 4d": 4, "O 2p": 2, "the rest": 8}, "shares_of_the_highest_filled_state_percent": {"Ag 4d": 40, "O 2p": 29, "C 2p": 18, "N 2p": 3, "the rest": 10}, "shares_of_the_lowest_empty_state_percent": {"C 2p": 77, "N 2p": 7, "Ag 4d": 3, "O 2p": 3, "the rest": 10}}, "structure": {"cell": {"a": 8.452, "b": 8.638, "c": 9.983, "alpha": 79.86, "beta": 77.33, "gamma": 78.07}, "sites": [["Ag", "2i", -0.0004, 0.3441, 0.0857], ["Ag", "2i", 0.0051, 0.9017, 0.637], ["Ag", "2i", 0.1073, 0.9747, 0.8638], ["Ag", "2i", 0.3874, 0.7137, 0.9439], ["Ag", "2i", 0.3959, 0.1135, 0.6737], ["C", "2i", 0.1149, 0.7902, 0.0334], ["C", "2i", 0.1366, 0.6787, 0.129], ["C", "2i", 0.1374, 0.0788, 0.6511], ["C", "2i", 0.1468, 0.5634, 0.2474], ["C", "2i", 0.1785, 0.1972, 0.5685], ["C", "2i", 0.1712, 0.3301, 0.4631], ["C", "2i", 0.2137, 0.5902, 0.3569], ["C", "2i", 0.2282, 0.4706, 0.4658], ["O", "2i", 0.2101, 0.3556, 0.8591], ["O", "2i", 0.2471, 0.0993, 0.0953], ["O", "2i", 0.2861, 0.6456, 0.7026], ["O", "2i", 0.2954, 0.974, 0.296], ["O", "2i", 0.362, 0.409, 0.9887], ["O", "2i", 0.421, 0.7381, 0.5043], ["O", "2i", 0.4762, 0.3065, 0.7991], ["O", "2i", 0.4976, 0.0329, 0.1329], ["O", "2i", 0.5054, 0.2403, 0.3048], ["N", "2i", 0.0892, 0.4277, 0.2523], ["N", "2i", 0.0992, 0.3146, 0.3593], ["N", "2i", 0.3448, 0.0362, 0.1739], ["N", "2i", 0.3497, 0.3563, 0.8811], ["N", "2i", 0.401, 0.7139, 0.6338], ["H", "2i", 0.2539, 0.7021, 0.3531], ["H", "2i", 0.2789, 0.4843, 0.5529]], "relaxed_in": "r²SCAN+rVV10", "starting_structure": "a measured one from the Crystallography Open Database"}, "ground_state": {"method": "r²SCAN+rVV10", "program": "our DFT code", "energy_above_hull_meV_per_atom": 784, "magnetic_order": "none"}, "notes_on_the_results": {"notes": ["The remaining notes are on the crystal's structure and ground state.", "Its volume ends 6% smaller than in the measured structure from which it began."]}, "run_times": {"this_property": ["Our DFT code, r²SCAN+rVV10 single point with density of states (58 atoms, 3×3×3 k-mesh, 294-point k-mesh for the density of states): 4.7 min on 16 vCPUs (AMD EPYC)."]}}